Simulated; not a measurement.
{"formula": "RhGeSbO6", "space_group": "P-31c", "property": "Bader charges", "method": {"name": "r²SCAN, with Bader's analysis of the density", "program": "our DFT code", "known_error": "In our tests on over 100 crystals, our DFT code's and VASP's mean charges of an element differed by 0.01 e in the median, and by about 0.3 e at most, in perchlorates, where our DFT code's match a calculation with all the electrons."}, "notes": ["A Bader charge is not an oxidation state: in a salt it's usually smaller, and in an alloy it also counts how the atoms share the space.", "Our own script averages the atoms' charges, and gives any maximum of the density on a bond between two like atoms of a non-metal or metalloid to those atoms.", "The values leave out spin–orbit coupling.", "The remaining notes are on the crystal's structure and ground state.", "In our tests on compounds of Rh, Ir, Pd, Pt or Au with oxygen or a halogen, the gap in r²SCAN was typically 30 to 50% narrower than HSE06's, which may itself be too wide."], "structure": {"cell": {"a": 5.024, "c": 8.596}, "sites": [["Rh", "2b", 0, 0, 0], ["Ge", "2c", "1/3", "2/3", 0.25], ["Sb", "2d", "2/3", "1/3", 0.25], ["O", "12i", 0.0133, 0.3553, 0.1297]], "relaxed_in": "r²SCAN", "starting_structure": "a calculated one from the Alexandria database"}, "values": {"mean_charges_e": {"Rh": 1.51, "Ge": 2.53, "Sb": 3.06, "O": -1.18}, "mean_basin_volumes_Å3": {"Rh": 12.3, "Ge": 6.0, "Sb": 8.9, "O": 11.1}}, "ground_state": {"method": "r²SCAN", "program": "our DFT code", "energy_above_hull_meV_per_atom": 93, "magnetic_order": "none"}, "run_times": {"this_property": ["Our DFT code, r²SCAN single point with Bader charges (18 atoms, 320 k-points): 21 s on 4 vCPUs (AMD EPYC)."]}}